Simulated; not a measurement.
{"property": "core-level binding energies and their shifts (XPS)", "surface": "bare TiN(100)", "species": "GeCl4 (germanium tetrachloride), adsorbed whole. 4 of its Cl are each bonded to 1 Ti of the surface.", "structure_from": "r²SCAN+rVV10 in our DFT code relaxed it, after a search with a learned potential. It's the lowest structure found in which the adsorbate stays whole, and its reactions, which may lead lower, weren't searched for. In that functional it lies at -4.45 eV from the clean slab and the free adsorbate.", "series": ["Core levels after adsorption of the compounds MCl4 on bare TiN(100), changing the central atom M", "Core levels after adsorption of GeCl4 on the metals, nitrides and oxides that meet in selective deposition, changing the surface"], "slab": "The slab was cut from the bulk crystal, with 4 atomic layers. The lowest 2 are held at the bulk's places. Here its cell has 52 Ti, 52 N, Ge and 4 Cl in all, on 1.16 nm², which makes 0.86 of the added species per nm².", "definition": "A binding energy is the energy that takes one electron out of that atom's core shell, with the other electrons relaxed and the nuclei held, as in the main line of an X-ray photoelectron spectrum (XPS). It counts from the Fermi level. For a shift from a gas, the clean face's work function is added. A shift is this line less the other, so that a positive one is a higher binding energy. Its initial-state part is the change in the depth of the shell's Kohn–Sham level without a hole, and its final-state part is the rest, which is negative where the hole is better screened. Satellites, multiplets and vibrations are left out.", "method": "Plane-wave PAW DFT in VASP 6.6.1, in r²SCAN, RPBE and PBEsol, all on that one structure, with a cutoff of 450 eV, real-space projectors, Gaussian smearing of 0.15 eV, a Γ-centred 3×3 mesh, and the Coulomb kernel cut off across the vacuum. The PAW files are Ti_sv, N_GW, Ge_d and Cl_GW. Each energy is the difference of two self-consistent total energies, with and without the hole (ΔSCF). The hole is spherical and has no spin, and the rest of the core is frozen. The runs have no spin. The electron goes to the Fermi level. Our own classical correction, for a charge and its mirror image with the calculated dipole, takes out the repulsion of the hole's periodic images. Ge's 3d shell is in the valence, so a hole in its 3p shell stands in for one in 3d. Charges are Bader's, from critic2, and count the hole's own. They're only a rough guide to a shift, since a hole makes its atom's basin swell, and the border between two atoms of one element moves easily. So a species' gain of Bader electrons overstates what the hole draws from the slab, most of all where its atom is bonded to the surface. A bond here is a distance within about 0.4 Å of the sum of two covalent radii.", "scale": "The calculation gives only differences, so each functional is made to match one measured line of each element, which no shift depends on: Ge 3d5/2 at 36.85 eV in GeH4 gas (our estimate from the unresolved doublet's 36.9 eV in Perry and Jolly, 1973, on a later calibration); Cl 2p3/2 at 207.39 eV in HCl gas (as given by Beach, 1985); Ti 2p3/2 at 453.8 eV from the Fermi level in titanium (as given by the X-Ray Data Booklet); N 1s at 405.52 eV in NH3 gas (as given by Jana and Herbert, 2023).", "known_errors": "Our lab check was on faces of metals, clean and with atoms or small molecules. r²SCAN missed 19 measured shifts of the substrate's own top atoms by 0.07 eV on average, or 20% of their mean size (RPBE by 0.06 eV and PBEsol by 0.06 eV), and by 0.1 at most, and had the right sign in 15 of the 15 of 0.2 eV or more. It missed 34 binding energies by 0.20 eV on average, or 0.05% (RPBE by 0.26 eV and PBEsol by 0.27 eV), and by 0.7 at most. In a change of those from one species or surface to another it missed by 0.29 eV, or 23% of the changes' mean size. That met our own marks. It had no case like this one, with such a species on this sort of substrate, so these values' errors may be larger. The scale of Ti is set in a metallic crystal, and carries over to other materials less well. On such scales r²SCAN's binding energies of gases were off from measurements by -0.1 to +0.1 eV for Sn, -1.2 to -0.3 eV for Ti, -1.1 to -0.3 eV for Cr, +0.3 to +0.4 eV for Fe and +0.2 to +0.9 eV for Co (at most 0.3%), and no other element was tested. A distance between such a line and another element's has that error too, and shifts between like compounds should be surer. On the molecules by which we chose the PAW files, r²SCAN's shifts differed on average from those of all-electron PySCF, whose whole core relaxes, by 0.04 eV for Ge (1%; 5 molecules; 0.10 eV in the final-state part alone), 0.09 eV for Cl (3%; 7 molecules; 0.03 eV in the final-state part alone), 0.09 eV for Ti (3%; 3 molecules; 0.10 eV in the final-state part alone) and 0.04 eV for N (1%; 8 molecules; 0.02 eV in the final-state part alone). In tests on Al, Cu or Ru, a line moved by 0.02 eV on average and 0.07 at most with the holes twice as far apart, at the same coverage (6 holes, in PBEsol); by 0.01 eV on average and 0.02 at most with a finer k-mesh (6 holes, in PBEsol); by 0.04 eV on average and 0.14 at most with a cutoff of 600 eV and exact projectors (6 holes, in r²SCAN). At the top of a tall species the holes' distance moved one by 0.11 eV. No thicker slab of a metal was tested. No shift of a surface species from a free molecule was checked against measurements, and such a one also has the error of the face's vacuum level. The lines are for this coverage, and include the field of the species in the other cells. In three PBEsol tests outside metals, a quarter of the coverage moved a line by 0.14 to 0.37 eV, or 14 to 27% of the species' change to the vacuum level. A line also depends on its structure: bonds 0.02 Å shorter moved one molecule's Hf 4f by 0.22 eV.", "doubts_on_the_structure": ["It counts as whole, but has 4 Ge–Cl bonds stretched by over 18%, and so has gone part of the way to a reaction."], "substrate": {"about": "Its own lines are of a hole in a supercell of 128 atoms of the bulk crystal, at the slab's calculated lattice. The scales' crystals have lattices of their own, so even a pure metal's line can differ a little from the one that sets its scale.", "binding_energy_eV": {"Ti 2p3/2": {"r²SCAN": 454.73, "RPBE": 454.75, "PBEsol": 454.76}, "N 1s": {"r²SCAN": 397.22, "RPBE": 397.22, "PBEsol": 397.43}}, "clean_face's_work_function_eV": {"r²SCAN": 2.71, "RPBE": 2.63, "PBEsol": 2.91}, "work_function_with_the_species_in_r²SCAN_eV": 3.98}, "lines": [{"line": "Ge 3d5/2", "atom": "Ge1", "which_is": "Ge in GeCl4, bonded to 4 Cl", "atoms_like_it_with_itself": 1, "bond_lengths_ang": {"Cl": [2.5, 2.5, 2.5, 2.5]}, "height_over_the_clean_face's_outermost_heavy_atom_ang": 3.4, "binding_energy_eV": {"r²SCAN": 30.77, "RPBE": 30.78, "PBEsol": 30.74}, "shifts": [{"from": "free GeCl4's Ge bonded to 4 Cl", "eV": {"r²SCAN": -5.94, "RPBE": -5.82, "PBEsol": -5.61}, "initial-state_part_in_r²SCAN_eV": -3.1, "final-state_part_in_r²SCAN_eV": -2.84}], "in_r²SCAN": {"bader_charge_without_and_with_the_hole_e": [1.14, 0.92], "species'_gain_of_bader_electrons_with_the_hole": 0.99, "correction_for_the_hole's_images_already_included_eV": 0.0}}, {"line": "Cl 2p3/2", "atom": "Cl2", "which_is": "Cl in GeCl4, bonded to Ge, and to Ti of the surface", "atoms_like_it_with_itself": 4, "bond_lengths_ang": {"Ge": [2.5], "surface Ti": [2.5]}, "height_over_the_clean_face's_outermost_heavy_atom_ang": 2.5, "binding_energy_eV": {"r²SCAN": 198.88, "RPBE": 198.82, "PBEsol": 198.81}, "shifts": [{"from": "free GeCl4's Cl bonded to Ge", "eV": {"r²SCAN": -4.93, "RPBE": -4.96, "PBEsol": -4.79}, "initial-state_part_in_r²SCAN_eV": -2.62, "final-state_part_in_r²SCAN_eV": -2.31}], "in_r²SCAN": {"bader_charge_without_and_with_the_hole_e": [-0.65, -0.03], "species'_gain_of_bader_electrons_with_the_hole": 0.51, "correction_for_the_hole's_images_already_included_eV": -0.03}}, {"line": "Ti 2p3/2", "atom": "Ti3", "which_is": "surface Ti bonded to 5 N, and to Cl of the species", "atoms_like_it_with_itself": 4, "bond_lengths_ang": {"N": [2.1, 2.12, 2.12, 2.13, 2.13], "species Cl": [2.5]}, "height_over_the_clean_face's_outermost_heavy_atom_ang": 0.0, "binding_energy_eV": {"r²SCAN": 455.01, "RPBE": 454.99, "PBEsol": 454.99}, "shifts": [{"from": "the substrate's own line", "eV": {"r²SCAN": 0.28, "RPBE": 0.23, "PBEsol": 0.23}, "initial-state_part_in_r²SCAN_eV": 0.38, "final-state_part_in_r²SCAN_eV": -0.1}], "in_r²SCAN": {"bader_charge_without_and_with_the_hole_e": [1.89, 1.51], "correction_for_the_hole's_images_already_included_eV": 0.0}}], "agreement_of_the_functionals": {"shifts_whose_sign_they_agree_on": 3, "shifts_whose_sign_they_disagree_on": 0, "their_mean_span": "0.18 eV, or 5% of the shifts' mean size"}, "clean_face's_top_atoms'_binding_energies_in_r²SCAN_eV": ["Ti bonded to 5 N, 0.2 Å deep: 454.80", "Ti bonded to 6 N, 2.2 Å deep: 454.55"], "structure": {"about": "In Å, with z along the outward normal. The atoms with lines are numbered, and the rest of the species and the slab's nearest atoms follow.", "cell_ang": [[10.77, 0.0, 0.0], [0.0, 10.77, 0.0], [0.0, 0.0, 20.0]], "atoms": ["Ge1 0.00 0.00 0.00", "Cl2 2.28 0.46 -0.92", "Ti3 0.42 -2.08 -3.41", "Cl -0.45 2.29 -0.92", "Cl -2.28 -0.45 -0.92", "Cl 0.46 -2.28 -0.92", "N 0.41 -2.06 -5.51", "N 0.83 -4.16 -3.44", "N 0.00 0.00 -3.39", "N -1.67 -2.50 -3.45", "N 2.50 -1.67 -3.45", "Ti -2.08 -0.41 -3.41", "Ti -0.41 2.08 -3.41", "Ti 2.08 0.42 -3.41", "Ti 0.00 0.00 -5.50", "Ti 0.83 -4.12 -5.55", "Ti 2.90 -3.73 -3.54", "Ti -1.24 -4.55 -3.54", "Ti 2.46 -1.64 -5.54", "Ti -1.64 -2.46 -5.54", "N -4.16 -0.83 -3.44", "N -0.83 -6.60 -3.44", "N 4.16 0.83 -3.44", "N -2.50 1.67 -3.45", "N 1.67 2.50 -3.45"]}, "run_times": ["the ground state of a slab in VASP, in PBEsol and then RPBE and then r²SCAN (109 atoms): 2,796 s on 16 vCPUs (AMD EPYC).", "a core hole of a slab in VASP, in PBEsol and then RPBE and then r²SCAN, 3 runs (109 atoms): 2,344 to 2,712 s each on 16 vCPUs (AMD EPYC, Intel Xeon)."]}